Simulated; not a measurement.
{"formula": "Nb2CAs", "space_group": "P6_3/mmc", "property": "the thermal expansion, the Grüneisen parameter, and the volume and bulk modulus when warm", "method": {"name": "quasi-harmonic phonons, starting from the crystal as relaxed in r²SCAN", "program": "The DFT code; the learned potential PET-OMAD; the learned potential PET-MAD; the learned potential PET-OMat", "settings": {"functional": "PBEsol", "axes": false}, "run_in": "PBEsol", "by_quantity": ["bulk modulus: PBEsol, Reuss's bound at 300 K, on the crystal relaxed again in that", "Grüneisen parameter: PBEsol, quasi-harmonic to first order, at 300 K, on the crystal relaxed again in that", "heat capacity: PBEsol, quasi-harmonic to first order, at constant pressure, with the electrons' part, if any, at 300 K, on the crystal relaxed again in that", "linear thermal expansion: PBEsol, quasi-harmonic to first order, at 300 K, on the crystal relaxed again in that; a mean over directions", "mean linear thermal expansion: PBEsol, quasi-harmonic to first order, on the crystal relaxed again in that; a mean over directions"], "in_general": "Phonons at a few wavevectors are calculated with the crystal pulled and pushed, after relaxing it in the chosen functional. Grüneisen's relation gives the expansion, at the volume of 0 K. Further anharmonicity and magnetic disorder are left out. For 50 simple crystals at 300 K, PBEsol and r²SCAN were typically 5–10% off measurement, and one time in ten a quarter off (Adachi, 2009; Corruccini and Gniewek, 1961; others). The DFT code gives the forces and stresses. Our own scripts take the compliance and the phonons by finite differences, and sum over the modes. Learned potentials, on structures that they relaxed, usually guide the choice of wavevectors and swelling.", "caveats": ["Learned potentials only chose its wavevectors and screened its stability.", "This first-order formula was chosen here over the full quasi-harmonic one because it matched measured expansions better, and this crystal may have been among those compared."]}, "values": {"mean_linear_thermal_expansion_at_300_K_by_PBEsol_in_10⁻⁶/K": 5.9, "mean_linear_thermal_expansion_from_300_to_1000_K_by_PBEsol_in_10⁻⁶/K": 6.7, "mean_Grüneisen_parameter_at_300_K_by_PBEsol": 1.56, "thermal_pressure_coefficient_at_300_K_by_PBEsol_in_MPa/K": 3.84, "Reuss_bulk_modulus_at_300_K_by_PBEsol_in_GPa": "215.1 (and 221.3 at 0 K without vibrations)", "heat_capacity_at_constant_pressure_at_300_K_by_PBEsol_in_J/(K·mol_of_atoms)": 21.1, "volume_at_300_K_with_vibrations_by_PBEsol_in_Å³_per_atom": "14.13 (and 14.03 without them)", "mean_linear_thermal_expansion_at_300_K_in_the_full_quasi-harmonic_approximation_by_PBEsol_in_10⁻⁶/K": 6.0, "share_of_the_positive_part_of_the_expansion_at_300_K_that_modes_with_a_negative_Grüneisen_parameter_cancel_by_PBEsol_in_%": 0}, "structure": {"cell": {"a": 3.344, "c": 11.877}, "sites": [["Nb", "4f", "1/3", "2/3", 0.5944], ["C", "2a", 0, 0, 0], ["As", "2c", "1/3", "2/3", 0.25]], "relaxed_in": "r²SCAN", "starting_structure": "a calculated one from the Materials Project"}, "notes_on_the_results": {"notes": ["Thermal expansion, quasi-harmonic to first order, in the DFT code with PBEsol, after relaxing the crystal again in that method, to 14.03 Å³ per atom. The phonons are frozen waves at 2 special wavevectors, in supercells of up to 32 atoms, with the crystal pulled and pushed by up to 0.8%. The wavevectors were chosen by the learned potentials PET-OMAD and PET-MAD, which give 6.3 and 5.9 × 10⁻⁶/K for the mean coefficient, on structures that the potentials relaxed and DFT didn't. In our tests such a set typically missed a denser one's mean coefficient by 1%, and one time in ten by 4%.", "At 300 K the mean linear coefficient is 5.9 × 10⁻⁶/K. The mean coefficient is 2.9 at 100 K, 5.0 at 200 K, 6.3 at 400 K, 6.6 at 500 K, 6.8 at 700 K, 7.0 at 1000 K and 7.1 at 1300 K, and averages 6.7 from 300 to 1000 K. The modes and the stiffness are kept as at 0 K, so a real crystal's coefficient usually rises further when hot.", "At 300 K the coefficient is the mean Grüneisen parameter, 1.56, times the heat capacity, 2.47 J/(K cm³), over three times the bulk modulus, 217.8 GPa by Reuss's bound, all at the volume that zero-point motion gives at 0 K. The first two multiply to the thermal pressure coefficient, by which the pressure rises at fixed volume: 3.84 MPa/K. The full quasi-harmonic approximation, which lets the crystal soften as it swells and here, as a simplification, takes each frequency as a straight line in the strain, gives 6.0 × 10⁻⁶/K, which is no surer.", "The lowest third of the modes, at 153 cm⁻¹ on average and with 69% of their kinetic energy on Nb, have a Grüneisen parameter of 1.38, and add 2.0 × 10⁻⁶/K to the mean coefficient. For the middle third (221 cm⁻¹, 59% on Nb) those are 1.80 and 2.5, and for the highest (507 cm⁻¹, 72% on C) 1.51 and 1.4. In our test, a finer set of wavevectors typically moved such a parameter by under 0.1, but by up to 0.4, and a frequency by up to 6%. No mode at these wavevectors has a negative Grüneisen parameter.", "Zero-point motion changes the static crystal's volume by +0.43%, and warming to 300 K by a further +0.32%, which makes 14.13 Å³ per atom. That takes the bulk modulus from the static crystal's 221.3 GPa to 215.1. The heat capacity at 300 K is 20.9 J/(K·mol of atoms) at constant volume, and 21.1 at constant pressure. Of each, 0.3 is the electrons'.", "The calculated modes' frequencies follow, in cm⁻¹ at the volume of 0 K, with each one's Grüneisen parameter under an even pressure in brackets. At q = (1/4, 0, 1/2), which stands for 50.0% of the zone: 2 × 112 (1.05), 2 × 115 (1.39), 2 × 153 (1.20), 2 × 178 (1.74), 2 × 190 (1.85), 2 × 218 (1.57), 2 × 222 (1.61), 2 × 249 (2.22), 2 × 275 (1.82), 2 × 533 (1.27), 2 × 620 (1.41), 2 × 620 (1.38). At q = (1/4, 1/4, 1/2), which stands for 50.0% of the zone: 2 × 148 (0.83), 2 × 158 (1.33), 2 × 169 (1.64), 2 × 191 (1.31), 2 × 194 (1.76), 2 × 213 (1.91), 2 × 233 (1.96), 2 × 249 (2.11), 2 × 263 (1.74), 2 × 523 (1.32), 2 × 611 (1.40), 2 × 613 (1.40). Here q is in the reciprocal axes of the conventional cell.", "In DFT the crystal is stable at the wavevectors that were calculated, near the volume that zero-point motion gives it, and hasn't been tested elsewhere. The electrons are smeared by 0.25 eV, which can hide an instability that comes from states near the Fermi level. The crystal is stable throughout the zone in the learned potentials PET-OMAD, PET-MAD and PET-OMat, on structures that the potentials relaxed and DFT didn't. Left out are defects, melting and other changes of phase, and any anharmonicity beyond the modes' shift with strain."], "on_the_method": {"caveats": ["The wavevectors were chosen by the learned potentials PET-OMAD and PET-MAD, which give 6.3 and 5.9 × 10⁻⁶/K for the mean coefficient, on structures that the potentials relaxed and DFT didn't. In our tests such a set typically missed a denser one's mean coefficient by 1%, and one time in ten by 4%.", "For the middle third (221 cm⁻¹, 59% on Nb) those are 1.80 and 2.5, and for the highest (507 cm⁻¹, 72% on C) 1.51 and 1.4. In our test, a finer set of wavevectors typically moved such a parameter by under 0.1, but by up to 0.4, and a frequency by up to 6%."]}}, "run_times": {"this_calculation": ["PBEsol single point, 12 runs (8 atoms): from 2 s (98 k-points) to 13 s (1,125 k-points) on 4 vCPUs, summing to 1.8 min.", "PBEsol single point, 14 runs (32 atoms): from 15 s (60 k-points) to 48 s (72 k-points) on 16 vCPUs, summing to 6.1 min.", "PBEsol relaxation, 2 runs (8 atoms): 23 s (1,125 k-points, 4 steps) and 31 s (484 k-points, 6 steps) on 4 vCPUs.", "The learned potential PET-OMAD, relaxation, and quasi-harmonic phonons in supercells (8-atom unit cell): 59 s on 4 vCPUs (AMD EPYC).", "The learned potential PET-MAD, relaxation, and quasi-harmonic phonons in supercells (8-atom unit cell): 79 s on 4 vCPUs (AMD EPYC).", "The learned potential PET-OMat, relaxation, and quasi-harmonic phonons in supercells (8-atom unit cell): 60 s on 4 vCPUs (AMD EPYC).", "Together these used 2.0 vCPU-hours."]}}